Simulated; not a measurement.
{"formula": "Cs2PdPo2", "space_group": "Immm", "property": "refractive index and optical absorption", "method": {"name": "r²SCAN with spin–orbit coupling, by independent particles, with the shift that would give HSE06's gap without the coupling, and without excitons, local fields or phonons", "program": "dft", "known_error": "In our tests it missed 15 measured gaps of compounds of Tl, Pb or Bi by 0.4 eV on average, mostly too low, and eight refractive indices were 4% too high."}, "notes": ["Each transition is smeared by 0.1 eV, which limits how well an onset is placed.", "The onsets share the error of HSE06's gap. In our tests on nine compounds of Pd, Pt or Ir without moments, none an oxide, fluoride or chloride, HSE06 missed the measured gap by 0.3 eV on average, either way.", "The remaining notes are on the crystal's structure and ground state.", "Nearly all the compounds of Po from which the hull is built are copies of like elements' compounds, so a missing competing phase is likelier than usual.", "Without spin–orbit coupling, the gap in r²SCAN+rVV10 of a compound of Pb, Bi or Po can be far wider than the real one, as it is in PbTe and Bi₂Te₃.", "With spin–orbit coupling a gap in r²SCAN+rVV10 is usually too narrow, so it needn't be nearer the real one than the gap without."], "values": {"refractive_index_at_long_wavelengths": 2.88, "electronic_permittivity": 8.52, "refractive_index_at_589_nm": 2.69, "refractive_index_at_589_nm_by_polarisation": {"along a": 2.9, "along b": 2.83, "along c": 2.34}, "birefringence_at_long_wavelengths": 1.2, "birefringence_at_589_nm": 0.561, "abbe_number": null, "onset_of_direct_absorption_at_1_per_μm_eV": 1.48, "onset_above_band_gap_eV": 1.15, "onset_of_direct_absorption_at_10_per_μm_eV": 1.56, "direct_absorption_at_589_nm_per_μm": 32, "efficiency_of_an_ideal_solar_cell_0.5_μm_thick_by_direct_absorption_percent": 2.3}, "structure": {"cell": {"a": 4.159, "b": 8.468, "c": 11.422}, "sites": [["Cs", "4i", 0, 0, 0.2987], ["Pd", "2b", 0, 0.5, 0.5], ["Po", "4g", 0, 0.2129, 0]], "relaxed_in": "r²SCAN+rVV10", "starting_structure": "a guess, made by putting other elements into another crystal's structure, with its cell estimated from like compounds, by learned potentials and a fit to DFT's volumes"}, "ground_state": {"method": "r²SCAN+rVV10", "program": "dft", "energy_above_hull_meV_per_atom": 0, "magnetic_order": "none"}, "notes_on_the_results": {"notes": ["Every transition is moved up by 0.43 eV, which without the coupling would make the least direct gap 1.69 eV, as in HSE06. The coupling narrows r²SCAN's least direct gap by 0.22 eV, to 1.05 eV, which the shift makes 1.48 eV. It narrows r²SCAN's band gap by 0.48 eV, and the same change turns the 0.81 eV in HSE06 into 0.33 eV.", "Some polarisation reaches 1 per μm at 1.48 eV, and at 1.56 eV all of them do, a spread of 0.09 eV. By axis, it is first reached at 1.48 eV along a, 1.48 eV along b and 1.56 eV along c.", "Up to 8 eV, the mean ε₂, smoothed by 0.1 eV, has peaks of 12 at 1.8 eV, 6.3 at 4.9 eV and 3.7 at 7.3 eV.", "Light of 589 nm lies above the direct gap, so the index there is the real part of a complex one, which we haven't tested and which can change fast with the wavelength. The mean index doesn't rise from 656 nm to 486, where it is 3.07 and 2.19, so it has no Abbe number.", "The mean indices, the absorption, its onsets and the efficiency are from n and k averaged over the three principal polarisations, whose permittivities are the eigenvalues of the complex tensor. The electronic permittivity is the mean of those eigenvalues in the static limit, and so needn't be the mean index squared. At 589 nm the three polarisations have indices of 2.34, 2.83 and 2.90, and coefficients 4πk/λ of 3.2, 32 and 61 per μm. Where the polarisations differ much, a real film or powder can be far from their mean, depending on its grains' size and orientation. Strong transitions at lower photon energies push at least one polarisation's ε₁ near or below zero there. Local fields and those transitions' lifetimes would move and weaken that resonance, so the values at this wavelength are only rough.", "Sunlight (AM1.5G) offers 68.3 mA/cm² above the band gap of 0.33 eV, of which a film 500 nm thick on a mirror, with no reflection at its front, absorbs 29.7 by direct transitions. With only the radiative loss of a perfect absorber with that gap, a film's efficiency would be 2.3%. With so indirect a gap a real film also absorbs with a phonon's help, as silicon does, and could be far more efficient.", "Without the coupling, by the same functional and shift, absorption would reach 1 per μm at 1.72 eV, which is 0.91 eV above its band gap of 0.81 eV; the spread between polarisations would be 0.10 eV; at 589 nm the absorption would be 39 per μm and the index 3.52; a film's efficiency would be 10.2%."]}, "run_times": {"this_property": ["r²SCAN single point, 2 runs (5 atoms): 9 s (48 k-points) and 19 s (288 k-points) on 4 vCPUs (Intel Xeon).", "r²SCAN single point with band energies, 3 runs (5 atoms, 135 k-points): from 13 s (bands at 15 k-points) to 27 s (bands at 115 k-points) on 4 vCPUs (Intel Xeon), summing to 58 s.", "HSE06 single point with band energies (5 atoms, 135 k-points, bands at 9 k-points): 45 s on 16 vCPUs (Intel Xeon).", "r²SCAN+SOC single point with band energies (5 atoms, 80 k-points, with a search for the band edges over many further k-points): 1.9 min on 16 vCPUs (Intel Xeon).", "r²SCAN+SOC ground state and band symmetries (5 atoms, 6×6×6 k-mesh): 60 s on 16 vCPUs (Intel Xeon).", "r²SCAN+SOC single point with independent-particle optics (5 atoms, 144 k-points, 3,888-point k-mesh for the optics, 80 empty bands): 41 min on 16 vCPUs (Intel Xeon).", "r²SCAN single point with independent-particle optics (5 atoms, 144 k-points, 3,888-point k-mesh for the optics, 40 empty bands): 2.1 min on 16 vCPUs (Intel Xeon).", "r²SCAN single point with independent-particle optics (5 atoms, 189 k-points, 40 empty bands, k·p interpolation between the k-points): 4.2 min on 4 vCPUs (Intel Xeon).", "Together these used 13 vCPU-hours."]}}